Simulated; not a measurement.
{"formula": "K2UO4", "space_group": "I4/mmm", "property": "refractive index and optical absorption", "method": {"name": "r²SCAN with spin–orbit coupling, by independent particles, with the shift that would give HSE06's gap without the coupling, and without excitons, local fields or phonons", "program": "dft", "known_error": "In our tests it missed 15 measured gaps of compounds of Tl, Pb or Bi by 0.4 eV on average, mostly too low, and eight refractive indices were 4% too high."}, "notes": ["Each transition is smeared by 0.1 eV, which limits how well an onset is placed.", "The remaining notes are on the crystal's structure and ground state.", "Where empty 5f levels set the gap, that in r²SCAN can be far narrower than a hybrid functional's, and we haven't tested it against measurement.", "With spin–orbit coupling a gap in r²SCAN is usually too narrow, so it needn't be nearer the real one than the gap without."], "caution": "Some of these results are doubtful; see the notes after them.", "values": {"refractive_index_at_long_wavelengths": 1.83, "electronic_permittivity": 3.34, "refractive_index_at_589_nm": 1.87, "birefringence_at_long_wavelengths": 0.016, "birefringence_at_589_nm": 0.001, "abbe_number": 27, "onset_of_direct_absorption_at_1_per_μm_eV": 3.88, "onset_above_band_gap_eV": 0.53, "onset_of_direct_absorption_at_10_per_μm_eV": 4.56, "direct_absorption_at_589_nm_per_μm": 0, "efficiency_of_an_ideal_solar_cell_0.5_μm_thick_by_direct_absorption_percent": 0.2}, "structure": {"cell": {"a": 4.34, "c": 13.2}, "sites": [["K", "4e", 0, 0, 0.3491], ["U", "2a", 0, 0, 0], ["O", "4c", 0, 0.5, 0], ["O", "4e", 0, 0, 0.146]], "relaxed_in": "r²SCAN", "starting_structure": "a measured one from the Crystallography Open Database"}, "ground_state": {"method": "r²SCAN", "program": "dft", "energy_above_hull_meV_per_atom": 0, "magnetic_order": "none"}, "notes_on_the_results": {"notes": ["Every transition is moved up by 1.79 eV, which without the coupling would make the least direct gap 4.09 eV, as in HSE06. The coupling narrows r²SCAN's least direct gap by 0.38 eV, to 1.92 eV, which the shift makes 3.70 eV. It narrows r²SCAN's band gap by 0.57 eV, and the same change turns the 3.92 eV in HSE06 into 3.35 eV.", "Some polarisation reaches 1 per μm at 3.83 eV, and at 4.29 eV all of them do, a spread of 0.46 eV. By axis, it is first reached at 3.83 eV across c and 4.29 eV along c.", "Up to 11 eV, the mean ε₂, smoothed, has 5 peaks, of which the lowest in energy and the most prominent are 2.0 at 5.2 eV, 2.5 at 6.6 eV, 2.5 at 7.4 eV and 4.2 at 9.7 eV.", "Without the coupling, by the same functional and shift, absorption would reach 1 per μm at 4.60 eV, which is 0.68 eV above its band gap of 3.92 eV; the spread between polarisations would be 0.28 eV; the index at 589 nm would be 1.87; the Abbe number would be 27.9; a film's efficiency would be 0.0%.", "With an empty 5f shell, the real absorption can begin far under HSE06's gap. UO₃'s begins about 1 eV under it (Wei et al., Chem. Sci. 16, 6744, 2025), and uranyl salts absorb from 2.5 eV (Skrodzki et al., Sci. Rep. 8, 11629, 2018), though our HSE06 gives UO₂F₂ a gap of 5.0 eV. r²SCAN misplaces the f levels of uranium, so the transitions from or to them are unreliable.", "HSE06's own gap with the coupling is 3.20 eV, where this spectrum takes 3.35."]}, "run_times": {"this_property": ["r²SCAN single point (7 atoms, 72 k-points): 5 s on 4 vCPUs (AMD EPYC).", "HSE06 single point with band energies (7 atoms, 72 k-points, bands at 1 k-point): 16 s on 16 vCPUs (AMD EPYC).", "r²SCAN+SOC single point with band energies (7 atoms, 72 k-points, with a search for the band edges over many further k-points): 15 s on 16 vCPUs (AMD EPYC).", "r²SCAN+SOC single point with independent-particle optics (7 atoms, 243 k-points, 30,375-point k-mesh for the optics, 76 empty bands): 15 min on 32 vCPUs (AMD EPYC).", "r²SCAN single point with independent-particle optics (7 atoms, 243 k-points, 30,375-point k-mesh for the optics, 38 empty bands): 1.7 min on 16 vCPUs (AMD EPYC).", "r²SCAN single point with independent-particle optics (7 atoms, 147 k-points, 38 empty bands): 28 s on 4 vCPUs (AMD EPYC).", "Together these used 8.5 vCPU-hours."]}}